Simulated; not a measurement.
{"fragment": "CH3CC", "formula": "C3H3", "face": "β-Mo₂N(001)", "about": "Part of a network of reactions for the thermal atomic layer deposition of Mo2N on itself. The slab was cut from the crystal at rev-vdW-DF2's lattice (a = 4.244, c = 7.987 Å), and is 10.3 Å thick, with its lowest 67% of atoms held and Mo and N outermost. In rev-vdW-DF2 it had the lowest surface energy of 12 endings with the film's own formula, of 8 low-index faces that aren't polar, each in its smallest cell. In rev-vdW-DF2's tests of this slab with Cl, CO and an adatom, a finer k-mesh than the energies' moved an energy of adsorption by up to 0.03 eV (1.3%), a wider cell (where the site was the same) by 0.01 eV (0.4%), and more held layers by 0.01 eV (0.6%), where the percentages are of those energies' mean size. In rev-vdW-DF2 3.5% of the bulk crystal's phonon modes are imaginary, down to 125i cm⁻¹, so it may distort, though this slab didn't. By that functional's static energies this ending would take up more N wherever the film is stable, so a lone fragment here binds to a face that would probably be partly covered. Vibrations are taken on a rigid slab, so by the reduced mass the stretch of a bond to one of its N, other than H's, can be a quarter or more too low. The film is taken to be this form of the crystal, though it may grow in another, or be amorphous.", "method": "Plane-wave PAW DFT. rev-vdW-DF2 made the structures and vibrations, from starts that learned potentials proposed, and r²SCAN+rVV10, optB88-vdW and RPBE are single points on those structures. optB88-vdW is close kin to rev-vdW-DF2, so their agreement shows little, and RPBE has no dispersion, so it binds large fragments too weakly. A star marks what is adsorbed. Each fragment is alone in its cell on a clean face, where a film that grows is crowded and rough. Energies are electronic, with no zero-point energy unless they say so. The slab is Mo72N36, with its lowest 72 atoms held, in a cell of 1.08 nm² by 27.5 Å, with a dipole correction. Its k-mesh is 2×2 shifted for structures and 3×3 shifted for energies, which are extrapolated from a Gaussian smearing of 0.2 eV. Each energy had a search for lower electronic states. rev-vdW-DF2's also tested for a magnet, and the other methods have spin only where it found one. Free molecules and solids were relaxed in rev-vdW-DF2 too, in cells and meshes of their own, and each method has one cutoff for them and the slab. Atoms count as bonded within 1.22 times the sum of their covalent radii plus 0.1 Å, and hollows of different stacking aren't told apart. Wavenumbers are with the slab held still, so by the reduced mass the stretch of a bond to one of its atoms is too low, by up to about half where that atom is much the lighter.", "search": "The learned potential PET-MAD relaxed 112 starts, which were made by docking it at random sites. It then tried 64 changes to the lowest. Another learned potential relaxed 144 more starts. DFT relaxed 5 of the proposed structures.", "known_errors": ["Against 9 binding energies of H, O and small molecules on Ru, Rh and Ir, derived from measurements, the mean absolute error was 0.33 eV (29% of the mean size) in rev-vdW-DF2, 0.49 (43%) in r²SCAN+rVV10, 0.33 (29%) in optB88-vdW and 0.29 (25%) in RPBE. In rev-vdW-DF2, all of them were too strong. RPBE's error is mostly that of NH₃ and two alkanes, which it binds too weakly or not at all. In rev-vdW-DF2, 7 differences between them of over 0.2 eV (0.61 on average) were 25% off, and 100% had the right sign. So rev-vdW-DF2 missed our pass mark (0.2 eV and 25%, with differences under 50% off and 85% right in sign). Trends between faces are barely tested. No measured case had a halogen, a precursor or a large ligand, or was on Mo or a compound.", "A random 75 early fragments were searched again, about three times as hard and from another seed. In rev-vdW-DF2 that found a state over 0.1 eV lower (3% of a mean formation energy) in 6 of them, by at most 0.8 eV. The larger ones among them had had about 50 to 65 starts on PET-MAD, where later ones have 112."], "formation_energy_eV": {"reaction": "3 CH4(g) → CH3CC* + 4.5 H2(g)", "rev-vdW-DF2": 2.42, "r²SCAN+rVV10": 2.81, "optB88-vdW": 2.46, "RPBE": 3.46, "range": "1.04 eV, 37% of their mean size (0.39 eV without RPBE)", "signs": "agree"}, "in_rev-vdW-DF2": {"bonded": "C to 4 Mo; C to 2 Mo", "bonds_to_the_slab_Å": {"C1–Mo(s)": [2.18, 2.21, 2.34, 2.36], "C2–Mo(s)": [2.15, 2.45]}, "own_bonds_Å": {"C1–C2": 1.36, "C2–C3": 1.49, "C3–H4": 1.1, "C3–H5": 1.1, "C3–H6": 1.1}, "bader_charge_e": -1.02, "bader_charges_e": {"C1": -0.76, "C2": -0.38, "C3": 0.05, "H4": 0.03, "H5": 0.01, "H6": 0.02}, "work_function_eV": {"clean": 4.15, "with_it": 4.01}, "d_band_centre_of_the_bonded_atoms_when_clean_eV": -0.3, "largest_move_of_a_slab_atom_Å": 0.17, "wavenumbers_cm-1": "98 130 174 250 285 304 368 475 896 957 1024 1337 1408 1417 1479 2908 2961 2990", "poses_and_their_eV_above_it_on_the_structures_mesh": [["C to 4 Mo; C to 2 Mo", 0.0], ["C to 4 Mo; C to 2 Mo; C to 1 Mo; H to 1 Mo", 0.24]], "structure_Å": "C1 0.00 0.00 0.80; C2 1.13 0.25 1.51; C3 1.68 -0.06 2.86; H4 1.45 0.78 3.54; H5 1.24 -0.98 3.28; H6 2.77 -0.15 2.83; Mo(s) -1.32 -1.42 -0.24; Mo(s) 1.59 1.38 -0.25; Mo(s) -1.32 1.38 -0.26; Mo(s) 1.54 -1.44 -0.22"}, "run_times": ["a search for a fragment's poses with the learned potential PET-MAD (114 atoms): 596 s on 16 vCPUs (AMD EPYC).", "relaxations with a learned potential, and not DFT (114 atoms): 18 s on one shared H100.", "rev-vdW-DF2 relaxation of a slab, 6 runs (108 to 114 atoms): 56 to 638 s each on 16 vCPUs (AMD EPYC, Intel Xeon).", "rev-vdW-DF2 single point on a slab, with a search for lower electronic states, 3 runs (108 to 114 atoms): 31 to 1,487 s each on 16 vCPUs (AMD EPYC, Intel Xeon).", "r²SCAN+rVV10 single point on a slab, with a search for lower electronic states, 2 runs (108 to 114 atoms): 227 to 337 s each on 16 vCPUs (AMD EPYC).", "optB88-vdW single point on a slab, with a search for lower electronic states, 2 runs (108 to 114 atoms): 95 to 276 s each on 16 vCPUs (Intel Xeon).", "RPBE single point on a slab, with a search for lower electronic states, 2 runs (108 to 114 atoms): 101 to 122 s each on 16 vCPUs (Intel Xeon).", "rev-vdW-DF2 force constants of an adsorbate by finite differences in the DFT code (114 atoms): 818 s on 16 vCPUs (AMD EPYC)."]}